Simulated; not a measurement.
{"formula": "Sr3Mn2ScO9", "space_group": "P-3m1", "property": "band gap", "method": {"name": "HSE06, without phonons or spin–orbit coupling", "program": "dft", "known_error": "In our tests HSE06 and r²SCAN disagreed on which magnets are half-metals, as on Co₂MnSi and Co₂FeSi, and we have no test of one spin's gap against measurement."}, "notes": ["HSE06 exaggerates a metal's splitting of the spins, and can make a half-metal of one that really has no such gap, or no moments.", "The calculation keeps the crystal's symmetry, so it could miss a gap that needs orbitals or charges to order, or atoms to pair.", "The remaining notes are on the crystal's structure and ground state.", "r²SCAN+U can choose the wrong magnetic order, or give one to a crystal that really has none."], "caution": "The crystal's structure or ground state is in some doubt; see the notes after the results.", "structure": {"cell": {"a": 5.504, "c": 6.763}, "sites": [["Sr", "1a", 0, 0, 0], ["Sr", "2d", "1/3", "2/3", 0.3268], ["Mn", "2d", "1/3", "2/3", 0.8339], ["Sc", "1b", 0, 0, 0.5], ["O", "3e", 0.5, 0, 0], ["O", "6i", 0.1743, 0.8257, 0.6782]], "relaxed_in": "r²SCAN+U (U = 1.7 eV on Mn)", "starting_structure": "a calculated one from the Alexandria database"}, "values": {"band_gap_eV": 0.0, "gap_of_one_spin_eV": 3.18, "sizes_of_the_largest_moments_within_atomic_spheres_μB": {"Mn": 2.5, "O": 0.22}}, "ground_state": {"method": "r²SCAN+U", "program": "dft", "energy_above_hull_meV_per_atom": 17, "band_gap_eV": 0.0, "magnetic_order": "ferromagnetic"}, "notes_on_the_results": {"notes": ["It is a half-metal in HSE06: the majority spin has a gap of 3.18 eV, with the Fermi level about 0.6 eV above the gap's lower edge.", "In r²SCAN+U it is a half-metal too.", "The remaining notes are on the crystal's structure and ground state.", "The Mn ions lie on a symmetry axis and, by a rough count from the net moment, may have their d level partly filled. Uniform strains that split it led to no clearly lower state, but no run started from a Jahn–Teller distortion that alternates from ion to ion. So r²SCAN+U could have missed a gap that needs such a distortion, or an order of the orbitals or charges.", "The ground state's Fermi level lies about 0.3 eV below a gap of about 1.5 eV, with 1 hole between them for every 15 atoms.", "The crystal comes out as a metal with its U, which suits insulators: a U favours moments, and an order of charges or orbitals that would open a gap can be missed."]}, "run_times": {"this_property": ["HSE06 single point with band energies, 2 runs (15 atoms, 100 k-points, bands at 7 k-points, spin-polarised): 75 to 82 s each on 16 vCPUs (AMD EPYC).", "PBEsol+U single point, 6 runs (15 atoms, 18 k-points, spin-polarised): 8 to 14 s each on 4 vCPUs (AMD EPYC), summing to 66 s.", "PBEsol+U search for the lowest filling of the orbitals (15 atoms, 18 k-points, spin-polarised, light settings): 12 s on 4 vCPUs (AMD EPYC).", "Together these used 47 vCPU-minutes."]}}